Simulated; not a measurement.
{"formula": "CsRhTiS3", "space_group": "P2_1/m", "property": "relaxed structure and formation energy", "method": {"name": "r²SCAN", "program": "dft", "known_error": "On compounds other than oxides and halides in our tests, it missed measured formation enthalpies by 0.06 eV per atom and volumes by 1.6% on average. Its competing phases and elements may have used any of our builds. Put on one zero, their energies agreed within 0.13 meV per atom in nine of ten, but about one magnetic run in fifty ended in another state."}, "notes": ["A learned potential took the relaxation's first steps, and DFT finished it. No distortion of lower symmetry was looked for, except any that an order of spins or orbitals brings, so the crystal may be unstable against one.", "The hull is built from a list of measured and predicted phases of these elements, in the same method. Most of those were relaxed by a learned potential and then loosely by DFT, which in a few left the potential's cell as it was.", "In our tests the cohesive energies of 22 transition metals missed by 0.4 eV per atom on average, and a compound carries its elements' errors in proportion.", "The states at the Fermi level are averaged over about 0.1 eV.", "A label such as S1 counts that element's sites, in the structure's order.", "The formation energy is relative to bcc Cs, fcc Rh, ω-Ti (lower in r²SCAN than its usual form) and orthorhombic S₈.", "Our list of phases has no other structure of this formula, so none was compared."], "structure": {"cell": {"a": 8.891, "b": 3.616, "c": 9.686, "beta": 115.53}, "sites": [["Cs", "2e", 0.2354, 0.25, 0.2554], ["Rh", "2e", 0.0931, 0.25, 0.6003], ["Ti", "2e", 0.6816, 0.25, 0.1555], ["S", "2e", 0.1392, 0.25, 0.86], ["S", "2e", 0.5224, 0.25, 0.869], ["S", "2e", 0.7644, 0.25, 0.4261]], "relaxed_in": "r²SCAN", "before_relaxation": {"source": "a calculated one from the Alexandria database", "space_group": "P2_1/m", "cell": {"a": 8.889, "b": 3.635, "c": 9.741, "beta": 115.54}, "sites": [["Cs", "2e", 0.2352, 0.25, 0.2547], ["Rh", "2e", 0.0942, 0.25, 0.6028], ["Ti", "2e", 0.6824, 0.25, 0.155], ["S", "2e", 0.1393, 0.25, 0.8624], ["S", "2e", 0.5226, 0.25, 0.8694], ["S", "2e", 0.7647, 0.25, 0.4264]]}}, "values": {"formation_energy_eV_per_atom": -1.239, "energy_above_hull_meV_per_atom": 83, "cohesive_energy_eV_per_atom": 4.52, "band_gap_eV": 0.0, "states_at_fermi_level_per_eV_per_atom": 0.35, "unenhanced_sommerfeld_coefficient_mJ_per_K2_per_mol_of_atoms": 0.83, "density_g_per_cm3": 4.49, "volume_Å3_per_atom": 23.41, "magnetic_order": "none", "dimensions_of_bonding": 3, "is_polar": false, "nearest_neighbours_Å": {"Rh–S": 2.28, "Ti–S": 2.4, "Cs–S": 3.4}, "neighbours": {"Cs": "8 S (7 at 3.40 to 3.57 and 1 at 4.26 Å), 2 Cs at 3.62 Å and 3 Rh (1 at 4.05 and 2 at 4.16 Å) [3 more S at 5.06 to 5.12 Å]", "Rh": "4 S (2 at 2.28, 1 at 2.37 and 1 at 2.67 Å), 2 Rh at 2.65 Å and 2 Ti at 2.97 Å [RhS₄ tetrahedron, uneven bonds, angles 105 to 116°]", "Ti": "6 S at 2.40 to 2.51 Å and 2 Rh at 2.97 Å [TiS₆ octahedron, angles 82 to 100°]", "S1": "1 Rh at 2.37 Å, 2 Ti at 2.46 Å and 3 Cs (2 at 3.52 and 1 at 3.55 Å)", "S2": "3 Ti (2 at 2.50 and 1 at 2.51 Å) and 2 Cs at 3.40 Å", "S3": "3 Rh (2 at 2.28 and 1 at 2.67 Å), 1 Ti at 2.40 Å and 3 Cs (2 at 3.57 and 1 at 4.26 Å)"}, "shortest_distances_of_other_pairs_Å": {"Ti–Ti": 3.62}, "lowest_mixture_of_other_formulas": [{"formula": "CsTi2S4", "space_group": "Pmmn", "share_of_atoms": 0.35, "formation_energy_eV_per_atom": -1.654, "structure_is_by_analogy": true}, {"formula": "Cs2TiS3", "space_group": "Cmcm", "share_of_atoms": 0.35, "formation_energy_eV_per_atom": -1.636, "structure_is_from": "the Materials Project"}, {"formula": "Rh17S15", "space_group": "Pm-3m", "share_of_atoms": 0.267, "formation_energy_eV_per_atom": -0.553, "structure_is_from": "the Materials Project"}, {"formula": "TiRh3", "space_group": "Pm-3m", "share_of_atoms": 0.033, "formation_energy_eV_per_atom": -0.671, "structure_is_from": "the Materials Project"}], "energy_above_that_mixture_meV_per_atom": 83}, "notes_on_the_results": {"notes": ["Through its 4 S, Rh shares edges with 2 Rh and 2 Ti, and corners with 2 Rh (Rh–S–Rh 105°) and 1 Ti. Through its 6 S, Ti shares edges with 2 Rh and 4 Ti, and a corner with 1 Rh. That count leaves out Cs.", "Weak moments appear on a coarse mesh of k-points, but not on the finest."]}, "run_times": {"relaxation_and_ground_state": ["The learned potential PET-MAD, first guess at the structure, which DFT may not use (12 atoms): 9 s on 4 vCPUs (AMD EPYC).", "r²SCAN single point, 2 runs (12 atoms): 25 s (168 k-points, light settings) and 26 s (40 k-points, spin-polarised) on 4 vCPUs (Intel Xeon).", "r²SCAN single point, 16 runs (spin-polarised): from 11 s (12 atoms, 168 k-points, light settings) to 44 s (24 atoms, 90 k-points, light settings) on 16 vCPUs (Intel Xeon), summing to 6.2 min.", "r²SCAN relaxation, 2 runs (12 atoms, 140 k-points, spin-polarised): 50 s (8 steps) and 99 s (9 steps) on 16 vCPUs (Intel Xeon).", "r²SCAN single point with band energies (12 atoms, 168 k-points, bands at 232 k-points): 13 s on 16 vCPUs (Intel Xeon).", "Together these used 2.4 vCPU-hours."]}}